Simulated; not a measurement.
{"formula": "La6PdTe2", "space_group": "P-62m", "property": "plasma frequency and Fermi velocity", "method": {"name": "r²SCAN+rVV10", "program": "The DFT code and BoltzTraP2 26.3.1", "known_error": "In our tests on 28 metals, its plasma frequencies missed the measured ones by 13% in the median and were mostly too high, most of all in the magnets Fe and FeSn, at 1.7 and 2.6 times the measured."}, "notes": ["BoltzTraP2 interpolated the bands from 2040 irreducible k-points. The sums over the Fermi surface are at 300 K, without spin–orbit coupling. The plasma frequency is Drude's, unscreened. All electrons are taken to have one mean free path λ, which isn't calculated. Correlations that make electrons heavier are left out.", "These are the figures of the magnetic order that is given, and can change much with that order."], "caution": "The crystal's structure or ground state is in some doubt; see the notes after the results.", "values": {"plasma_frequency_eV": 1.69, "rms_fermi_velocity_1e5_m_per_s": 2.03, "resistivity_times_mean_free_path_1e-16_ohm_m2": 39.5, "lowest_plasma_frequency_eV": 1.12, "highest_plasma_frequency_eV": 2.46, "resistivity_times_mean_free_path_along_best_axis_1e-16_ohm_m2": 21.6, "resistivity_times_mean_free_path_along_worst_axis_1e-16_ohm_m2": 67.3, "spin_polarisation_of_current_percent": -3}, "structure": {"cell": {"a": 8.864, "c": 4.104}, "sites": [["La", "3f", 0.4195, 0, 0], ["La", "3g", 0.754, 0, 0.5], ["Pd", "1a", 0, 0, 0], ["Te", "2d", "1/3", "2/3", 0.5]], "relaxed_in": "r²SCAN+rVV10", "starting_structure": "a calculated one from the Alexandria database"}, "ground_state": {"method": "r²SCAN+rVV10", "program": "dft", "energy_above_hull_meV_per_atom": 13, "magnetic_order": "ferrimagnetic", "kind_of_order_is_decided_in_this_method": false}, "notes_on_the_results": {"notes": ["The plasma frequency is 1.12 eV in the ab plane and 2.46 along c, with a root mean square of 1.69.", "The resistivity times λ is 67.3 × 10⁻¹⁶ Ω m² in the ab plane and 21.6 along c, with a harmonic mean of 39.5.", "The mean plasma frequency is 1.18 eV for the majority spin and 1.21 eV for the minority spin, which add in squares. In these sums the two spins have 0.40 and 0.42 states per eV and atom, with root-mean-square velocities of 2.04 and 2.03 × 10⁵ m/s. With one relaxation time, the current's spin polarisation is 3%, in favour of the minority spin.", "The remaining notes are on the crystal's structure and ground state.", "Learned potentials relaxed some other structures of this formula and put them higher, and DFT didn't calculate them, so one may still be lower.", "The magnetic order is undecided, since a rougher run with opposed spins, which are slight within the atomic spheres, ended near or below parallel spins and wasn't followed up. DFT often gives a metal weak moments that the real one lacks, so this one's may not be real.", "In its magnetic order, a distortion shifts atoms by up to 0.02 Å, which is averaged out in the structure that is given."]}, "run_times": {"this_property": ["r²SCAN+rVV10 single point with band energies, 14 runs (18 atoms, 216 k-points, spin-polarised): from 11 min (bands at 114 k-points) to 16 min (bands at 320 k-points) on 16 vCPUs (AMD EPYC), summing to 3.0 h.", "BoltzTraP2, band interpolation and Boltzmann transport, 5 runs (18 atoms): from 3 s (25 bands, 48 irreducible k-points) to 30 s (27 bands, 2,040 irreducible k-points) on 4 vCPUs (AMD EPYC), summing to 51 s.", "Together these used 48 vCPU-hours."]}}